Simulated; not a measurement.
{"formula": "TaNbWMn", "space_group": "P4mm", "property": "orbital make-up of the electronic states", "method": {"name": "r²SCAN, with Löwdin's projections of the states", "program": "our DFT code", "known_error": "In our tests on 61 crystals, our DFT code and VASP agreed within 0.05 eV on a centre and 1 point on a share nine times in ten, but another choice of orbitals often changes a share by 10 to 60% of itself, and typically moves a centre by 0.1 eV, or by 0.3 for an early metal's d and 0.7 for a metal's p."}, "notes": ["Our DFT code projects the states on free atoms' orbitals, made orthogonal by Löwdin's method, and our own script averages over energy, so counts and shares are approximate.", "A shell's centre is the mean energy of the middle 80% of its filled states, over all its element's atoms, and its marks are the means around their 10% and 90% points. Its count includes its share of the bonds, so a formally empty shell has one too.", "Energies are from the Fermi level, and states are counted down to −12 eV, or −17 for Ta 5d, Nb 4d and W 5d. A shell may have gaps between its marks, so its centre is a mean and needn't be a level. Weight in a distant band can pull a mark far out, and the centre too.", "Densities of states are of both spins, and are converged to about 5%, except beside narrow peaks and in dips. Those at the Fermi level are averaged over about 0.1 eV, so beside a steep edge they take in its tail.", "The rest of the states lies in shells that aren't named, such as most elements' outer s, or in no orbital, as between the atoms. Most metals' empty p shells aren't projected on, so their neighbours' counts and shares take in part of that weight.", "These states are calculated without spin–orbit coupling, which would split Ta 5d and W 5d."], "values": {"filled_shells": {"Ta 5d": {"electrons_per_atom": 4.0, "centre_eV": -2.5, "lower_mark_eV": -4.5, "upper_mark_eV": -0.8}, "Nb 4d": {"electrons_per_atom": 4.3, "centre_eV": -2.43, "lower_mark_eV": -4.3, "upper_mark_eV": -0.8}, "W 5d": {"electrons_per_atom": 5.0, "centre_eV": -2.3, "lower_mark_eV": -4.3, "upper_mark_eV": -0.7}, "Mn 3d": {"electrons_per_atom": 5.9, "centre_eV": -1.69, "lower_mark_eV": -3.3, "upper_mark_eV": -0.7}}, "states_at_the_fermi_level_per_eV_per_atom": 0.6, "mean_states_per_eV_per_atom_in_ranges_from_the_fermi_level": {"−1.5 to 0 eV": 1.22, "−0.3 to 0 eV": 0.56, "0 to 0.3 eV": 0.62, "0 to 1.5 eV": 0.77}, "shares_at_the_fermi_level_percent": {"W 5d": 33, "Mn 3d": 27, "Nb 4d": 14, "Ta 5d": 12, "the rest": 14}, "states_at_the_fermi_level_per_eV_per_atom_of_its_element": {"Ta 5d": 0.28, "Nb 4d": 0.33, "W 5d": 0.79, "Mn 3d": 0.64}}, "structure": {"cell": {"a": 3.146, "c": 6.307}, "sites": [["Ta", "1a", 0, 0, 0], ["Nb", "1a", 0, 0, 0.479], ["W", "1b", 0.5, 0.5, 0.739], ["Mn", "1b", 0.5, 0.5, 0.2388]], "relaxed_in": "r²SCAN", "starting_structure": "a calculated one from the Alexandria database"}, "ground_state": {"method": "r²SCAN", "program": "our DFT code", "energy_above_hull_meV_per_atom": 91, "magnetic_order": "none"}, "notes_on_the_results": {"notes": ["Within 1.5 eV of the Fermi level the density of states, per eV and atom and averaged over about 0.1 eV, is highest (2.02) at −1.10 eV. It stays above half of that from −2.53 to −0.63 eV, which reaches beyond those 1.5 eV. Within 1.5 eV of the Fermi level it is lowest (0.30) at +0.45 eV."]}, "run_times": {"this_property": ["Our DFT code, r²SCAN single point with density of states (4 atoms, 726 k-points, 4,851-point k-mesh for the density of states): 32 s on 4 vCPUs (AMD EPYC)."]}}